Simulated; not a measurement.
{"formula": "ZnGa2SeS3", "space_group": "P1", "property": "piezoelectric response", "method": {"name": "r²SCAN, from the Berry phases and stresses of strained cells, the Born charges and the vibrations at Γ, at 0 K", "program": "dft", "known_error": "In our tests of r²SCAN on three crystals like wurtzite, d₃₃ was 2 to 20% from the measured one, and a soft crystal's coefficients, or those whose electrons' and atoms' parts largely cancel, can be much further off."}, "notes": ["The coefficients are the independent ones of one domain, in Voigt's notation, with x along a and y in the plane of a and b. e is for a held strain, and d for a free crystal. Both change sign in the inverted crystal.", "The remaining notes are on the crystal's structure and ground state.", "The gap in r²SCAN is typically 20 to 30% too narrow, by our tests."], "caution": "Some of these results are doubtful; see the notes after them.", "values": {"largest_longitudinal_e_C_per_m2": 0.18, "largest_longitudinal_d_pC_per_N": 1.9, "largest_shear_d_pC_per_N": 3.0, "size_of_hydrostatic_d_pC_per_N": 0.3, "largest_longitudinal_g_mV_m_per_N": 25.0, "largest_thickness_coupling_k2_percent": 0.4, "largest_shear_thickness_coupling_k2_percent": 0.5, "largest_clamped_film_e31f_C_per_m2": 0.13, "largest_harvesting_figure_GPa": 0.22, "e_C_per_m2": {"e11": 0.03, "e12": 0.01, "e13": 0.01, "e14": -0.09, "e15": -0.04, "e16": 0.01, "e21": 0.01, "e22": 0.02, "e23": 0.01, "e24": 0.0, "e25": -0.09, "e26": 0.01, "e31": -0.01, "e32": -0.01, "e33": -0.01, "e34": 0.01, "e35": 0.03, "e36": -0.13}, "d_pC_per_N": {"d11": 0.5, "d12": -0.1, "d13": -0.1, "d14": -2.0, "d15": -0.8, "d16": 0.3, "d21": 0.1, "d22": 0.2, "d23": -0.1, "d24": 0.0, "d25": -2.1, "d26": 0.2, "d31": 0.1, "d32": -0.1, "d33": -0.1, "d34": 0.3, "d35": 0.7, "d36": -3.0}}, "structure": {"cell": {"a": 5.367, "b": 5.395, "c": 6.439, "alpha": 113.85, "beta": 113.92, "gamma": 90.7}, "sites": [["Zn", "1a", 0, 0, 0], ["Ga", "1a", 0.5099, 0.4934, 0.0032], ["Ga", "1a", 0.7643, 0.2554, 0.5097], ["Se", "1a", 0.3805, 0.8648, 0.2775], ["S", "1a", 0.1361, 0.1239, 0.7465], ["S", "1a", 0.6237, 0.6164, 0.7463], ["S", "1a", 0.8846, 0.3821, 0.2589]], "relaxed_in": "r²SCAN", "starting_structure": "a calculated one from the Open Quantum Materials Database"}, "ground_state": {"method": "r²SCAN", "program": "dft", "energy_above_hull_meV_per_atom": 4, "magnetic_order": "none"}, "notes_on_the_results": {"notes": ["Elastic constants, with the atoms free and no field: C₁₁ = 72.9, C₁₂ = 34.8, C₁₃ = 38.8, C₂₂ = 72.5, C₂₃ = 38.7, C₃₃ = 78.8, C₄₄ = 43.3, C₅₅ = 43.1 and C₆₆ = 42.4 GPa, among others.", "The longitudinal e is largest in size along (x, y, z) = (−0.62, −0.53, 0.59), at −0.18 C/m². Of that, +0.63 comes from the electrons with the atoms held, and −0.81 from the atoms' shifts, to which the vibration at 320 cm⁻¹ (67% S and 32% Ga, by kinetic energy) gives −0.48.", "A plate's most nearly longitudinal thickness vibration has a coupling k² of up to 0.4%, with the plate's normal along (x, y, z) = (−0.64, −0.52, 0.57). Along it, the static permittivity with the cell held is 8.6, and the stiffness against stretching is 113 GPa. A shear thickness vibration's k² is up to 0.5%, with the normal along (x, y, z) = (0.00, −0.69, 0.73). Its motion is along (x, y, z) = (1.00, −0.03, 0.00), with an e of 0.12 C/m² in size and a stiffness at zero field of 42.1 GPa. The static permittivity along that normal is 8.8.", "In a film that its substrate holds in the plane, the transverse coefficient e₃₁,f, which is the charge on its faces for a stretch in the plane, is up to 0.13 C/m² in size, with the film's normal along (x, y, z) = (0.00, 0.04, 1.00). With that normal, e₃₁,f is −0.13 C/m² for a stretch along (x, y, z) = (0.70, 0.71, −0.03), against +0.12 for one across that. Of the −0.13, +0.59 comes from the electrons with the atoms held, and −0.72 from the atoms' shifts. The harvesting figure e₃₁,f²/ε is up to 0.22 GPa, with the normal along (x, y, z) = (0.00, 0.03, 1.00), where the film's relative permittivity is 9.2.", "In size, the largest longitudinal d is 1.9 pC/N, along (x, y, z) = (−0.63, −0.53, 0.57). The largest voltage coefficient g of a plate with electrodes on its faces, which is d over the free crystal's permittivity, both along its normal, is 25.0 mV m/N, along (x, y, z) = (−0.63, −0.53, 0.56). The largest shear coefficient of any cut is 3.0 pC/N in size, with the field along (x, y, z) = (0.00, 0.05, 1.00), and the shear in the plane normal to the field. The hydrostatic coefficient, which is the polarisation that an equal pressure on all sides gives, is 0.3 pC/N in size.", "The electrons' and the atoms' parts largely cancel, so e and the figures that follow from it are rough."]}, "run_times": {"this_property": ["r²SCAN DFPT Γ-point phonons, permittivity and Born charges with their ground state (7 atoms, 100 k-points, further k-points of its own for the field's response): 53 s on 16 vCPUs (AMD EPYC).", "r²SCAN single point with Berry-phase polarisation, 13 runs (7 atoms, 100 k-points): 9 to 20 s each on 4 vCPUs (AMD EPYC), summing to 3.1 min.", "Together these used 26 vCPU-minutes."]}}